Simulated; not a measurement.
{"formula": "Sr2Pd3GaSn4", "space_group": "P-4m2", "property": "optical response and colour of a metal", "method": {"name": "r²SCAN", "program": "dft", "known_error": "In our tests on 21 metals, its reflectance near 633 nm missed the measured one by 4 percentage points in the median, but by 19 to 28 in copper, TiN and AuAl₂, and in an earlier test by 38 in VN."}, "notes": ["The spectrum is that of independent particles, without local fields or spin–orbit coupling. The free electrons' damping isn't calculated, but taken as 0.1 eV. The transitions between bands are smeared by 0.1 eV, and their lifetimes, which would smooth peaks and dips, are left out.", "A reflectance is a flat surface's at normal incidence, and the colour is that of its mirror reflection in daylight. They and ε are means over polarisations. The film is free-standing and has that mean ε, and the sunlight is AM1.5G. The sphere is far smaller than the wavelength, and a value for a range is a mean over photon energy.", "The lowest plasmon is taken as the first energy at which ε₁ rises through zero with an ε₂ under 2, or under 5 if that zero is sharp. The strongest peak of energy loss can lie far higher. Over 8 eV ε₁ often grazes zero, so the plasmon can be many eV wide, and another zero could have counted. Its energy hasn't been tested against measurement."], "structure": {"cell": {"a": 4.571, "c": 11.26}, "sites": [["Sr", "2g", 0, 0.5, 0.2487], ["Pd", "1a", 0, 0, 0], ["Pd", "2g", 0, 0.5, 0.6288], ["Ga", "1b", 0.5, 0.5, 0], ["Sn", "1c", 0.5, 0.5, 0.5], ["Sn", "1d", 0, 0, 0.5], ["Sn", "2g", 0, 0.5, 0.8646]], "relaxed_in": "r²SCAN", "starting_structure": "a calculated one from the Alexandria database"}, "values": {"unscreened_plasma_energy_of_free_electrons_eV": 4.79, "least_unscreened_plasma_energy_over_polarisations_eV": 3.33, "polarisation_of_plasmon_and_onset": "across c", "lowest_plasmon_eV": 12.1, "interband_onset_eV": null, "reflectance_percent": {"450 nm": 44, "550 nm": 58, "633 nm": 63, "650 nm": 63}, "permittivity_at_633_nm": {"ε1": -8.7, "ε2": 15}, "interband_ε2": {"0.5 eV": 81, "0.75 eV": 45, "1 eV": 32, "1.25 eV": 20, "1.5 eV": 18, "2 eV": 13, "3 eV": 7.7, "5 eV": 6.2}, "plasmonic_quality_−ε1/ε2_at_633_nm": 0.6, "colour_CIELAB": {"L*": 81, "a*": -1, "b*": 13, "C*": 13}, "sunlight_absorbed_by_an_opaque_piece_percent": 37, "daylight_through_a_10_nm_film_percent": 36, "width_of_hyperbolic_range_eV": 0.0, "absorption_of_a_small_sphere_in_water_um2_per_um3": {"400 to 700 nm": 26, "700 to 1350 nm": 5.9}, "mean_interband_ε2_from_800_to_2500_nm": 36}, "ground_state": {"method": "r²SCAN", "program": "dft", "energy_above_hull_meV_per_atom": 35, "magnetic_order": "none"}, "notes_on_the_results": {"notes": ["The free electrons' plasma energy is 4.79 eV (5.4 across c and 3.3 along c). The plasmon is given for light polarised across c, where the crystal conducts best. That polarisation's ε₁ first rises through zero at 3.64 eV, but with an ε₂ of 7.3 that is too damped to count as a plasmon. The lowest zero that is sharp, or has little loss, is the plasmon at 12.10 eV.", "Up to 8 eV, the mean ε₂ of the transitions between bands has local peaks of 82 at 0.5 eV and 8.7 at 3.8 eV. For light polarised across c, the ε₂ of the transitions between bands is already over 1 at 0.3 eV, the lowest energy that is looked at, so no onset is given. A clear window, in which it stays under 1 just above the plasmon, is looked for only where the plasmon lies under 5 eV.", "At 633 nm, depending on the polarisation, it reflects 65% across c and 58% along c, a contrast of 8 points by the unrounded values.", "The absorption of a small sphere of it in water has no strong, clear peak between 0.5 and 5 eV, but rises to 79 μm² per μm³ by 5 eV. The sphere's plasmon needs ε₁ near −3.5 and a small ε₂.", "From 2.52 eV to 3.64 eV, ε₁ is negative for one polarisation and positive for another, and that is the widest of several such stretches. But to count as hyperbolic it has to be larger in size than ε₂ in both, and no such range is 0.05 eV wide. Within that stretch it comes nearest at 2.83 eV, where ε is −3.0 + 6.8i across c and 3.4 + 7.6i along c."]}, "run_times": {"this_property": ["r²SCAN single point with independent-particle optics (10 atoms, 256 k-points, 128-point k-mesh for the optics, 165 bands, k·p interpolation between the k-points): 2.2 min on 4 vCPUs (AMD EPYC)."]}}